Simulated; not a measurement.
{"formula": "EuNpO4", "space_group": "C2/c", "property": "relaxed structure and formation energy", "method": {"name": "r²SCAN", "program": "dft", "known_error": "On compounds of Pa to Cm in our tests, with or without rVV10, it missed over 50 measured formation enthalpies by 0.07 to 0.08 eV per atom and 147 volumes by 2.2% on average."}, "notes": ["The values with spin–orbit coupling rest on a further run, with no atom moved and the spins started along c. All the others leave it out. With Pa to Cm we haven't tested the coupling's effect on the formation energy against measurement, and it can differ much between functionals and between programs.", "The hull is built from a list of measured and predicted phases of these elements, in the same method. Most of those were relaxed by a learned potential and then loosely by DFT, which in a few left the potential's cell as it was.", "In our tests the cohesive energies of Th to Cm missed by up to 1 eV per atom.", "A label such as O1 counts that element's sites, in the structure's order.", "r²SCAN puts Eu's filled 4f levels too high, which narrows the gap of a compound of divalent Eu or closes it, and its volume can be 5% too small. It also binds trivalent Eu too weakly, by about 0.6 eV for each Eu atom beyond its usual error, in our test against measurement.", "A partly filled 5f shell has several states in r²SCAN, and a calculation can end in one that is up to 0.1 eV per atom above the lowest, with another gap and another ranking of the magnetic orders.", "The moments on neptunium are the spins alone, without the orbital moment, which opposes the spin and is usually as large or larger. The real moments on neptunium, and their order, may be quite different, or they may vanish.", "Neptunium has no stable isotope, so this crystal is radioactive.", "r²SCAN can choose the wrong magnetic order, or give one to a crystal that really has none."], "caution": "Some of these results are doubtful; see the notes after them.", "values": {"formation_energy_eV_per_atom": -3.383, "energy_above_hull_meV_per_atom": 0, "cohesive_energy_eV_per_atom": 6.37, "band_gap_eV": 0.08, "gap_is_direct": true, "least_direct_gap_eV": 0.08, "density_g_per_cm3": 9.31, "volume_Å3_per_atom": 13.47, "magnetic_order": "ferromagnetic", "kind_of_order_is_decided_in_this_method": true, "net_moment_μB_per_formula_unit": 8.0, "formation_energy_with_spin_orbit_eV_per_atom": -3.416, "band_gap_with_spin_orbit_eV": 0.06, "dimensions_of_bonding": 3, "is_polar": false, "nearest_neighbours_Å": {"Np–O": 1.98, "Eu–O": 2.38}, "neighbours": {"Eu": "8 O at 2.38 to 2.46 Å [distorted EuO₈ cube]", "Np": "8 O (2 at 1.98, 4 at 2.24 to 2.36 and 2 at 2.79 Å, the nearest two 180° apart)", "O1": "2 Np at 1.98 and 2.79 Å and 2 Eu at 2.42 and 2.46 Å", "O2": "2 Np at 2.24 and 2.36 Å and 2 Eu at 2.38 and 2.39 Å"}, "shortest_distances_of_other_pairs_Å": {"Eu–Np": 3.71, "Eu–Eu": 3.73, "Np–Np": 3.86}, "lowest_mixture_of_other_formulas": [{"formula": "Eu3NpO7", "space_group": "P-1", "share_of_atoms": 0.611, "formation_energy_eV_per_atom": -3.322, "structure_is_by_analogy": true}, {"formula": "Np2O5", "space_group": "C2/c", "share_of_atoms": 0.389, "formation_energy_eV_per_atom": -3.315, "structure_is_from": "the Materials Project"}], "energy_above_that_mixture_meV_per_atom": -64}, "structure": {"cell": {"a": 11.797, "b": 5.44, "c": 5.474, "beta": 113.07}, "sites": [["Eu", "4e", 0, 0.2331, 0.25], ["Np", "4c", 0.25, 0.25, 0], ["O", "8f", 0.1251, 0.4595, 0.0557], ["O", "8f", 0.135, 0.0313, 0.6405]], "relaxed_in": "r²SCAN", "before_relaxation": {"source": "a guess, made by putting other elements into another crystal's structure, and relaxing or resizing it with learned potentials", "space_group": "C2/c", "cell": {"a": 11.625, "b": 5.481, "c": 5.609, "beta": 111.66}, "sites": [["Eu", "4e", 0, 0.2248, 0.25], ["Np", "4c", 0.25, 0.25, 0], ["O", "8f", 0.1185, 0.4487, 0.0247], ["O", "8f", 0.1407, 0.035, 0.6409]]}}, "notes_on_the_results": {"notes": ["DFT reaches this structure both by itself and after a learned potential has taken the relaxation's first steps. No distortion of lower symmetry was looked for, except any that an order of spins or orbitals brings, so the crystal may be unstable against one.", "Through its 8 O, Eu shares edges with 4 Eu and 8 Np. Through its 8 O, Np shares edges with 8 Eu and 4 Np.", "The formation energy is relative to distorted bcc Eu (antiferromagnetic in r²SCAN), α-Np and O₂ molecules.", "Another structure of this formula, one built by analogy with a form of SrPuO₄, in space group R-3m, lies 7 meV per atom above the crystal.", "Its Eu has a moment of about 6 μB, which marks it as trivalent, or nearly so. The real trivalent ion has no moment in its ground state, since its orbital moment, which is left out here, cancels its spin. r²SCAN also puts its one empty majority-spin 4f level at or just above the Fermi level, which closes any real gap or makes it far too narrow.", "The band gap is direct, at the zone-boundary point k = (1, 0, 0). Both edges of the gap belong to the majority spin. r²SCAN puts the filled 5f levels of neptunium too high and the empty ones too low, so the real gap may be much wider than r²SCAN's, as it was by 1.5 to 2 eV in our tests of three dioxides. Here k is in the reciprocal axes of the conventional cell.", "Spin–orbit coupling changes the gap by at most a third, and on average narrows the direct gaps by under a third of the least one, so the bands are taken not to be inverted by it."]}, "run_times": {"relaxation_and_ground_state": ["The learned potential PET-OMat, first guess at the structure, which DFT may not use (12 atoms): 14 s on 4 vCPUs (AMD EPYC).", "r²SCAN single point, 5 runs (12 atoms, spin-polarised): from 2.5 min (60 k-points) to 4.2 min (128 k-points, light settings) on 4 vCPUs (Intel Xeon), summing to 16 min.", "r²SCAN single point, 23 runs (spin-polarised): from 59 s (12 atoms, 120 k-points, light settings) to 14 min (24 atoms, 360 k-points) on 16 vCPUs, summing to 1.7 h.", "r²SCAN single point, 2 runs (48 atoms, spin-polarised): 14 min (32 k-points, light settings) and 24 min (180 k-points) on 32 vCPUs (Intel Xeon).", "r²SCAN relaxation, 4 runs (spin-polarised): from 84 s (12 atoms, 96 k-points, 9 steps) to 20 min (24 atoms, 360 k-points, 6 steps) on 16 vCPUs, summing to 39 min.", "r²SCAN single point with band energies, 3 runs (12 atoms, spin-polarised): from 3.9 min (720 k-points, bands at 373 k-points) to 5.6 min (180 k-points, bands at 19 k-points) on 16 vCPUs (Intel Xeon), summing to 14 min.", "r²SCAN+SOC single point with band energies, 2 runs (12 atoms, 180 k-points): 22 min (with a search for the band edges over many further k-points) and 22 min (bands at 19 k-points) on 16 vCPUs (Intel Xeon).", "Together these used 75 vCPU-hours."]}}